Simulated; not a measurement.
{"formula": "Mg4Sb2O9", "space_group": "P-3c1", "property": "shifts of the vibrations at Γ with pressure", "method": {"name": "harmonic modes at Γ, from force constants by perturbation theory in r²SCAN, in cells with 2% less and more volume, with the shape and atoms relaxed", "program": "The DFT code, with our own scripts for the modes and their slopes", "known_error": "In our tests on 14 insulators without moments, half of 62 measured slopes, all under 10 cm⁻¹ per GPa, were met within 0.4, and nine in ten within 1.1."}, "notes": ["A Grüneisen parameter is −d ln ν/d ln V, and a slope is that times the frequency over the bulk modulus, both at zero pressure and 0 K.", "In our tests, two codes' Grüneisen parameters differed by up to 0.15 for lines above 170 cm⁻¹, and mostly by up to 0.4 for those from 90 to 150, and none under 90 was compared. For a line near 90 cm⁻¹ that pressure softens fast, they were −5.9 and −4.4.", "Polar modes are taken at their transverse frequencies.", "The values leave out spin–orbit coupling.", "The remaining notes are on the crystal's structure and ground state.", "The gap in r²SCAN is typically 20 to 30% too narrow, by our tests."], "values": {"highest_mode_slope_cm-1_per_GPa": 4.9, "highest_mode_gruneisen_parameter": 1.03, "least_gruneisen_parameter_of_modes_from_50_cm-1": 0.46, "modes": [{"frequency_cm-1": 94, "symmetry": "Eg", "allowed_in": "Raman", "gruneisen_parameter": 2.0, "slope_cm-1_per_GPa": 1.2, "kinetic_energy_and_motion": "Sb 57%, O 27%, Mg 16%"}, {"frequency_cm-1": 99, "symmetry": "Eu", "allowed_in": "infrared", "gruneisen_parameter": 1.2, "slope_cm-1_per_GPa": 0.8, "kinetic_energy_and_motion": "Sb 54%, O 26%, Mg 20%"}, {"frequency_cm-1": 138, "symmetry": "A2g", "allowed_in": "neither Raman nor infrared", "gruneisen_parameter": 1.2, "slope_cm-1_per_GPa": 1.1, "kinetic_energy_and_motion": "Sb 78%, O 20%"}, {"frequency_cm-1": 152, "symmetry": "Eg", "allowed_in": "Raman", "gruneisen_parameter": 1.3, "slope_cm-1_per_GPa": 1.3, "kinetic_energy_and_motion": "Sb 76%, O 19%"}, {"frequency_cm-1": 206, "symmetry": "A1u", "allowed_in": "neither Raman nor infrared", "gruneisen_parameter": 0.81, "slope_cm-1_per_GPa": 1.1, "kinetic_energy_and_motion": "Mg 55%, O 39%"}, {"frequency_cm-1": 207, "symmetry": "A2u", "allowed_in": "infrared", "gruneisen_parameter": 0.46, "slope_cm-1_per_GPa": 0.6, "kinetic_energy_and_motion": "Mg 49%, Sb 36%"}, {"frequency_cm-1": 230, "symmetry": "A1g", "allowed_in": "Raman", "gruneisen_parameter": 1.64, "slope_cm-1_per_GPa": 2.4, "kinetic_energy_and_motion": "Mg 74%, Sb 21%"}, {"frequency_cm-1": 238, "symmetry": "A2g", "allowed_in": "neither Raman nor infrared", "gruneisen_parameter": 1.53, "slope_cm-1_per_GPa": 2.3, "kinetic_energy_and_motion": "Mg 87%"}, {"frequency_cm-1": 247, "symmetry": "A1u", "allowed_in": "neither Raman nor infrared", "gruneisen_parameter": 0.9, "slope_cm-1_per_GPa": 1.4, "kinetic_energy_and_motion": "Sb 70%, Mg 26%"}, {"frequency_cm-1": 247, "symmetry": "Eu", "allowed_in": "infrared", "gruneisen_parameter": 1.72, "slope_cm-1_per_GPa": 2.7, "kinetic_energy_and_motion": "Mg 59%, O 35%"}, {"frequency_cm-1": 266, "symmetry": "Eu", "allowed_in": "infrared", "gruneisen_parameter": 1.59, "slope_cm-1_per_GPa": 2.7, "kinetic_energy_and_motion": "Mg 43%, O 29%, Sb 29%"}, {"frequency_cm-1": 279, "symmetry": "A1g", "allowed_in": "Raman", "gruneisen_parameter": 0.83, "slope_cm-1_per_GPa": 1.5, "kinetic_energy_and_motion": "Sb 60%, Mg 27%"}, {"frequency_cm-1": 284, "symmetry": "Eg", "allowed_in": "Raman", "gruneisen_parameter": 0.76, "slope_cm-1_per_GPa": 1.4, "kinetic_energy_and_motion": "O 94%"}, {"frequency_cm-1": 288, "symmetry": "A2g", "allowed_in": "neither Raman nor infrared", "gruneisen_parameter": 1.14, "slope_cm-1_per_GPa": 2.1, "kinetic_energy_and_motion": "Mg 80%, O 19%"}, {"frequency_cm-1": 304, "symmetry": "Eg", "allowed_in": "Raman", "gruneisen_parameter": 0.57, "slope_cm-1_per_GPa": 1.1, "kinetic_energy_and_motion": "O 79%"}, {"frequency_cm-1": 306, "symmetry": "A2u", "allowed_in": "infrared", "gruneisen_parameter": 0.98, "slope_cm-1_per_GPa": 1.9, "kinetic_energy_and_motion": "O 76%, Mg 20%"}, {"frequency_cm-1": 324, "symmetry": "Eg", "allowed_in": "Raman", "gruneisen_parameter": 1.23, "slope_cm-1_per_GPa": 2.5, "kinetic_energy_and_motion": "Mg 73%, O 16%"}, {"frequency_cm-1": 326, "symmetry": "Eu", "allowed_in": "infrared", "gruneisen_parameter": 1.45, "slope_cm-1_per_GPa": 3.0, "kinetic_energy_and_motion": "O 58%, Mg 41%"}, {"frequency_cm-1": 328, "symmetry": "A1g", "allowed_in": "Raman", "gruneisen_parameter": 1.61, "slope_cm-1_per_GPa": 3.4, "kinetic_energy_and_motion": "Mg 76%, O 19%"}, {"frequency_cm-1": 333, "symmetry": "Eu", "allowed_in": "infrared", "gruneisen_parameter": 1.25, "slope_cm-1_per_GPa": 2.7, "kinetic_energy_and_motion": "O 66%, Mg 34%"}, {"frequency_cm-1": 347, "symmetry": "Eg", "allowed_in": "Raman", "gruneisen_parameter": 1.45, "slope_cm-1_per_GPa": 3.2, "kinetic_energy_and_motion": "Mg 53%, O 39%"}, {"frequency_cm-1": 350, "symmetry": "Eg", "allowed_in": "Raman", "gruneisen_parameter": 1.65, "slope_cm-1_per_GPa": 3.7, "kinetic_energy_and_motion": "Mg 63%, O 34%; stretches Mg–O"}, {"frequency_cm-1": 352, "symmetry": "Eu", "allowed_in": "infrared", "gruneisen_parameter": 1.18, "slope_cm-1_per_GPa": 2.7, "kinetic_energy_and_motion": "Mg 76%, Sb 18%"}, {"frequency_cm-1": 366, "symmetry": "A2g", "allowed_in": "neither Raman nor infrared", "gruneisen_parameter": 1.97, "slope_cm-1_per_GPa": 4.6, "kinetic_energy_and_motion": "O 85%; stretches Mg–O"}, {"frequency_cm-1": 369, "symmetry": "A2u", "allowed_in": "infrared", "gruneisen_parameter": 1.49, "slope_cm-1_per_GPa": 3.5, "kinetic_energy_and_motion": "Mg 66%, O 34%"}, {"frequency_cm-1": 372, "symmetry": "Eg", "allowed_in": "Raman", "gruneisen_parameter": 1.69, "slope_cm-1_per_GPa": 4.0, "kinetic_energy_and_motion": "Mg 85%; stretches Mg–O"}, {"frequency_cm-1": 376, "symmetry": "Eu", "allowed_in": "infrared", "gruneisen_parameter": 1.63, "slope_cm-1_per_GPa": 3.9, "kinetic_energy_and_motion": "Mg 77%; stretches Mg–O"}, {"frequency_cm-1": 391, "symmetry": "A2u", "allowed_in": "infrared", "gruneisen_parameter": 1.83, "slope_cm-1_per_GPa": 4.6, "kinetic_energy_and_motion": "O 73%, Mg 26%; stretches Mg–O"}, {"frequency_cm-1": 391, "symmetry": "Eg", "allowed_in": "Raman", "gruneisen_parameter": 1.59, "slope_cm-1_per_GPa": 4.0, "kinetic_energy_and_motion": "O 64%, Mg 30%"}, {"frequency_cm-1": 399, "symmetry": "Eu", "allowed_in": "infrared", "gruneisen_parameter": 0.9, "slope_cm-1_per_GPa": 2.3, "kinetic_energy_and_motion": "O 87%"}, {"frequency_cm-1": 406, "symmetry": "A1u", "allowed_in": "neither Raman nor infrared", "gruneisen_parameter": 1.12, "slope_cm-1_per_GPa": 2.9, "kinetic_energy_and_motion": "Mg 73%, Sb 16%; stretches Mg–O"}, {"frequency_cm-1": 410, "symmetry": "A1g", "allowed_in": "Raman", "gruneisen_parameter": 1.5, "slope_cm-1_per_GPa": 3.9, "kinetic_energy_and_motion": "O 85%; stretches Mg–O"}, {"frequency_cm-1": 414, "symmetry": "A2g", "allowed_in": "neither Raman nor infrared", "gruneisen_parameter": 1.29, "slope_cm-1_per_GPa": 3.4, "kinetic_energy_and_motion": "O 96%"}, {"frequency_cm-1": 420, "symmetry": "Eg", "allowed_in": "Raman", "gruneisen_parameter": 1.7, "slope_cm-1_per_GPa": 4.6, "kinetic_energy_and_motion": "O 75%, Mg 24%; stretches Mg–O"}, {"frequency_cm-1": 426, "symmetry": "A1u", "allowed_in": "neither Raman nor infrared", "gruneisen_parameter": 1.23, "slope_cm-1_per_GPa": 3.4, "kinetic_energy_and_motion": "O 84%, Mg 16%"}, {"frequency_cm-1": 434, "symmetry": "Eg", "allowed_in": "Raman", "gruneisen_parameter": 1.53, "slope_cm-1_per_GPa": 4.3, "kinetic_energy_and_motion": "O 68%, Mg 22%; stretches Mg–O"}, {"frequency_cm-1": 438, "symmetry": "Eu", "allowed_in": "infrared", "gruneisen_parameter": 1.67, "slope_cm-1_per_GPa": 4.7, "kinetic_energy_and_motion": "O 87%; stretches Mg–O"}, {"frequency_cm-1": 443, "symmetry": "Eu", "allowed_in": "infrared", "gruneisen_parameter": 1.68, "slope_cm-1_per_GPa": 4.8, "kinetic_energy_and_motion": "O 90%; stretches Mg–O"}, {"frequency_cm-1": 465, "symmetry": "A2u", "allowed_in": "infrared", "gruneisen_parameter": 1.53, "slope_cm-1_per_GPa": 4.6, "kinetic_energy_and_motion": "O 95%; stretches Mg–O"}, {"frequency_cm-1": 493, "symmetry": "Eg", "allowed_in": "Raman", "gruneisen_parameter": 1.39, "slope_cm-1_per_GPa": 4.4, "kinetic_energy_and_motion": "O 89%; stretches Sb–O and Mg–O"}, {"frequency_cm-1": 494, "symmetry": "Eu", "allowed_in": "infrared", "gruneisen_parameter": 1.45, "slope_cm-1_per_GPa": 4.6, "kinetic_energy_and_motion": "O 89%; stretches Mg–O and Sb–O"}, {"frequency_cm-1": 505, "symmetry": "A1g", "allowed_in": "Raman", "gruneisen_parameter": 1.2, "slope_cm-1_per_GPa": 3.9, "kinetic_energy_and_motion": "O 87%; stretches Mg–O"}, {"frequency_cm-1": 505, "symmetry": "A2g", "allowed_in": "neither Raman nor infrared", "gruneisen_parameter": 1.22, "slope_cm-1_per_GPa": 4.0, "kinetic_energy_and_motion": "O 94%; stretches Mg–O"}, {"frequency_cm-1": 526, "symmetry": "A1u", "allowed_in": "neither Raman nor infrared", "gruneisen_parameter": 1.15, "slope_cm-1_per_GPa": 3.9, "kinetic_energy_and_motion": "O 79%, Mg 21%; stretches Mg–O"}, {"frequency_cm-1": 567, "symmetry": "Eu", "allowed_in": "infrared", "gruneisen_parameter": 1.22, "slope_cm-1_per_GPa": 4.4, "kinetic_energy_and_motion": "O 97%; stretches Mg–O"}, {"frequency_cm-1": 570, "symmetry": "Eg", "allowed_in": "Raman", "gruneisen_parameter": 1.23, "slope_cm-1_per_GPa": 4.5, "kinetic_energy_and_motion": "O 97%; stretches Mg–O"}, {"frequency_cm-1": 602, "symmetry": "A2u", "allowed_in": "infrared", "gruneisen_parameter": 1.05, "slope_cm-1_per_GPa": 4.0, "kinetic_energy_and_motion": "O 82%; stretches Sb–O"}, {"frequency_cm-1": 645, "symmetry": "Eu", "allowed_in": "infrared", "gruneisen_parameter": 1.31, "slope_cm-1_per_GPa": 5.4, "kinetic_energy_and_motion": "O 92%; stretches Sb–O"}, {"frequency_cm-1": 646, "symmetry": "A1g", "allowed_in": "Raman", "gruneisen_parameter": 0.88, "slope_cm-1_per_GPa": 3.6, "kinetic_energy_and_motion": "O 99%; stretches Sb–O"}, {"frequency_cm-1": 647, "symmetry": "A1u", "allowed_in": "neither Raman nor infrared", "gruneisen_parameter": 0.88, "slope_cm-1_per_GPa": 3.6, "kinetic_energy_and_motion": "O 98%; stretches Sb–O"}, {"frequency_cm-1": 652, "symmetry": "Eu", "allowed_in": "infrared", "gruneisen_parameter": 1.31, "slope_cm-1_per_GPa": 5.5, "kinetic_energy_and_motion": "O 93%; stretches Sb–O"}, {"frequency_cm-1": 661, "symmetry": "A2g", "allowed_in": "neither Raman nor infrared", "gruneisen_parameter": 1.07, "slope_cm-1_per_GPa": 4.5, "kinetic_energy_and_motion": "O 89%; stretches Sb–O and Mg–O"}, {"frequency_cm-1": 680, "symmetry": "Eg", "allowed_in": "Raman", "gruneisen_parameter": 1.29, "slope_cm-1_per_GPa": 5.6, "kinetic_energy_and_motion": "O 94%; stretches Sb–O"}, {"frequency_cm-1": 684, "symmetry": "Eg", "allowed_in": "Raman", "gruneisen_parameter": 1.29, "slope_cm-1_per_GPa": 5.7, "kinetic_energy_and_motion": "O 94%; stretches Sb–O"}, {"frequency_cm-1": 686, "symmetry": "A2u", "allowed_in": "infrared", "gruneisen_parameter": 1.18, "slope_cm-1_per_GPa": 5.2, "kinetic_energy_and_motion": "O 96%; stretches Sb–O and Mg–O"}, {"frequency_cm-1": 731, "symmetry": "A1g", "allowed_in": "Raman", "gruneisen_parameter": 1.05, "slope_cm-1_per_GPa": 4.9, "kinetic_energy_and_motion": "O 92%; stretches Sb–O"}, {"frequency_cm-1": 736, "symmetry": "A1u", "allowed_in": "neither Raman nor infrared", "gruneisen_parameter": 1.1, "slope_cm-1_per_GPa": 5.2, "kinetic_energy_and_motion": "O 85%; stretches Mg–O and Sb–O"}, {"frequency_cm-1": 737, "symmetry": "A2g", "allowed_in": "neither Raman nor infrared", "gruneisen_parameter": 1.03, "slope_cm-1_per_GPa": 4.9, "kinetic_energy_and_motion": "O 88%; stretches Sb–O"}], "bulk_modulus_GPa": 156, "percent_change_of_axes_for_1_percent_of_volume": {"a": 0.32, "c": 0.37}}, "structure": {"cell": {"a": 5.169, "c": 13.962}, "sites": [["Mg", "4d", "1/3", "2/3", 0.0175], ["Mg", "4d", "1/3", "2/3", 0.3131], ["Sb", "4c", 0, 0, 0.1441], ["O", "6f", 0.2864, 0, 0.25], ["O", "12g", 0.0288, 0.3525, 0.9144]], "relaxed_in": "r²SCAN", "starting_structure": "a calculated one from the Alexandria database"}, "ground_state": {"method": "r²SCAN", "program": "dft", "energy_above_hull_meV_per_atom": 0, "magnetic_order": "none"}, "notes_on_the_results": {"notes": ["A separate calculation of its harmonic spectrum, by frozen waves, found no imaginary mode at its own wavevectors."]}, "run_times": {"this_property": ["r²SCAN relaxation in a fixed cell, 5 runs (30 atoms, 144 k-points): from 9 s (1 step) to 30 s (5 steps) on 16 vCPUs (AMD EPYC), summing to 81 s.", "r²SCAN DFPT Γ-point phonons with their ground state, 3 runs (30 atoms, 36 k-points): 39 to 56 s each on 16 vCPUs (Intel Xeon), summing to 2.4 min.", "Together these used 60 vCPU-minutes."]}}